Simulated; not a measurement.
{"formula": "GaGeTe", "space_group": "R-3m", "property": "point defect", "of": {"defect": "Se on Te's site"}, "method": {"name": "r²SCAN+rVV10 supercell at one k-point, searched from several starting structures in PBEsol, corrected for its size, and set against HSE06's band edges", "program": "VASP 6.6.1, with our DFT code for the band edges and the permittivity, and pydefect 0.10.1 for the correction", "known_error": "This sort of defect wasn't checked systematically, but donors' levels deeper than 0.1 eV were 0.4 eV from measured ones on average, and anion vacancies' 0.6 eV; formation energies were 0.5 eV off for Schottky and Frenkel pairs, nearly all in halides, and a like calculation of neutral oxygen vacancies was 0.8 eV off."}, "notes": ["An electron that might trap itself beside it wasn't sought. Only the nearest neighbours are listed, so longer bonds may be left out.", "The remaining notes are on the crystal's structure and ground state.", "Without spin–orbit coupling, a narrow gap in r²SCAN+rVV10 of a compound of Sb, Te, Hg or Tl can be too wide as well as too narrow."], "caution": "Some of these results are doubtful; see the notes after them.", "structure": {"cell": {"a": 4.05, "c": 35.078}, "sites": [["Ga", "6c", 0, 0, 0.2472], ["Ge", "6c", 0, 0, 0.178], ["Te", "6c", 0, 0, 0.3835]], "relaxed_in": "r²SCAN+rVV10", "starting_structure": "a calculated one from the Materials Project"}, "values": {"host_band_gap_eV": 0.9, "stable_charges": [0], "transition_levels": [], "formation_energy_with_fermi_level_at_valence_band_top_eV": {"0": 0.04, "-2": 2.81}, "formation_energy_with_fermi_level_in_mid_gap_eV": 0.04, "growth_for_these_energies": {"favours_the_defect": "most", "chemical_potentials_from_elements_at_0_K_eV": {"Se": -0.81, "Te": -0.29}, "in_equilibrium_with": ["elemental Ge", "solid GaSe from the Materials Project"]}}, "ground_state": {"method": "r²SCAN+rVV10", "program": "our DFT code", "energy_above_hull_meV_per_atom": 0, "magnetic_order": "none"}, "notes_on_the_results": {"notes": ["Charges from +2 to −2 were calculated, in a supercell of 48 atoms whose images lie 10.7 Å apart. There, at one mean-value k-point, away from Γ, VASP relaxed 15 defect structures with PBEsol, and then, with r²SCAN+rVV10, the best at each charge that the defect held. A relaxation stops, often at its first step in the second functional, once it is predicted to gain under 4 meV more in the first or 8 meV in the second, and that gain is counted. One that runs out of steps may have up to 50 meV left. The size correction (after Kumagai and Oba) uses a static permittivity of 8.3 to 12.7 by axis, from our DFT code's perturbation theory with r²SCAN. That functional gives this crystal a direct gap of only 0.55 eV, so the permittivity is a rough one, from a coarse k-mesh that avoids the points of high symmetry.", "Aligned by the mean electrostatic potential, HSE06's valence-band top lies 0.15 eV below r²SCAN+rVV10's, and its conduction-band bottom 0.20 eV above r²SCAN+rVV10's, whose gap is 0.54 eV with the supercell's settings. These values leave out spin–orbit coupling, which narrows the ground state's gap by 0.07 eV. Unless it is said below, a deep level stays put while those edges move, so its depth changes by that edge's shift.", "The defect is neutral at every Fermi level, with no level in the gap. No negative state was found to be stable in the gap (though the crossing (0/−2) lies only 0.49 eV inside the conduction band).", "At a charge of 0, it has 3 Ga at 2.49 Å, where Te had 3 Ga at 2.66 Å."]}, "run_times": {"this_property": ["Our DFT code, r²SCAN single point, 2 runs (6 atoms): 6 s (64 k-points) and 7 s (338 k-points) on 4 vCPUs (AMD EPYC).", "Our DFT code, r²SCAN single point with band energies, 3 runs (6 atoms): from 7 s (98 k-points, bands at 4 k-points) to 13 s (169 k-points, bands at 88 k-points) on 4 vCPUs (AMD EPYC), summing to 29 s.", "Our DFT code, HSE06 single point with band energies (6 atoms, 100 k-points, bands at 2 k-points): 15 min on 16 vCPUs (AMD EPYC).", "Our DFT code, r²SCAN DFPT permittivity and Born charges with their ground state (6 atoms, 64 k-points): 5.6 min on 4 vCPUs (AMD EPYC).", "Our DFT code, r²SCAN DFPT Γ-point phonons with their ground state (6 atoms, 64 k-points): 9.0 min on 4 vCPUs (AMD EPYC).", "pydefect, finite-size charge corrections, 14 runs: 2 to 3 s each on 4 vCPUs (AMD EPYC), summing to 29 s.", "Its runs, timed or not, include those on the perfect crystal, and any on an element, but not those behind its hull of competing phases."]}}